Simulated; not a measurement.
{"material": "amorphous SiO₂/largely crystalline HfO₂ with an oxide layer of 75% Ge and 25% Pr", "family": "dipole layers between amorphous silica and largely crystalline hafnia", "design": {"dopant": "Ge", "codopant": "Pr", "share": 25}, "added_cations_1e14_per_cm2": {"Ge": 5.44, "Pr": 1.81}, "method": "Learned potentials made this structure. NEP89 quenched the two films, and PET-MAD relaxed them, and then, with every mass set to 25 u, melted the middle of the stack at 5000 K, held it at 3200 K for 4.5 ps, cooled it to 1400 K in 9 ps and then to 100 K, and relaxed it. r²SCAN in our DFT code at 500 eV (PAW, Γ point, dipole correction) then relaxed it for up to 12 steps, towards 0.12 eV/Å. Atoms tagged 0 stayed where the potentials put them, and those tagged 2 moved as one body. The undoped stacks' and crystalline oxides' values were calculated beforehand in our DFT code, with the same PAW files. A threshold shift is the vacuum step of a blank, which is the same stack with a layer of HfO₂, less this stack's. The learned potential is poor for open 4f shells, so it melted La in place of Pr, and only the DFT relaxation tells the two apart. There Pr is trivalent, with its 4f electrons held in the core, so their levels are left out of the gap.", "check_against_measurements": "This method missed its check: for six elements, differences between mean shifts were 0.32 V off, where 0.25 was allowed and predicting no change gives 0.44. That supports a large change's direction, and not its size. The other quantities are unchecked. No measured shift was compared for Ge. No measured shift was compared for Pr.", "limits": "There is no silicon channel, gate metal or fixed charge, and the layer was put at the interface by hand. The potentials have no explicit long-range electrostatics. PET-MAD's energies favour large dipoles more than r²SCAN's do, so it probably exaggerates differences between layers. The slab's free faces can set its gap. The melt's height is fixed by an assumed volume for each oxide, which the added thickness mostly repeats.", "note": "This is one small glass. Its step scatters from glass to glass by 0.6 to 1.2 V, depending on the layer, so only the mean of many is a prediction. A state's shares are as our DFT code divides it among the atoms, and another division would give other shares.", "caution": "Some of these results are doubtful; see the notes after them.", "zero_of_the_shifts": "The blank only adds HfO₂ to HfO₂, which should shift nothing, yet its vacuum step lies 0.26 ± 0.05 V from that of the stack with no layer, for an unknown cause. So the zero of these shifts is unsure by about that much, and those from the blank were mostly more negative than the measured ones. This layer's mean shift is negative from the blank and positive from the stack with no layer, so the calculation doesn't show which way it moves a threshold.", "threshold_shift_of_all_cells_V": {"mean": -0.194, "standard_error": 0.071, "cells": 126, "mean_from_the_stack_with_no_layer": 0.079}, "r2SCAN": {"vacuum_step_hafnia_less_silica_eV": -1.881, "slab_gap_eV": 3.853, "highest_filled_state_shares": {"O": 0.95, "Si": 0.03, "Hf": 0.01, "Pr": 0.01, "Ge": 0.0}, "lowest_empty_state_shares": {"O": 0.42, "Si": 0.0, "Hf": 0.57, "Pr": 0.0, "Ge": 0.01}, "threshold_shift_V": 0.207, "largest_force_left_eV_per_angstrom": 0.089, "dopants": {"Ge": {"effective_coordination_number": 4.11, "oxygen_bond_angstrom": 1.773, "share_of_its_oxygens_on_Si": 0.32, "share_of_its_oxygens_on_Hf": 0.42}, "Pr": {"effective_coordination_number": 5.08, "oxygen_bond_angstrom": 2.404, "share_of_its_oxygens_on_Si": 0.27, "share_of_its_oxygens_on_Hf": 0.64}}, "Si_O_Si_bridges": 44, "oxygens_on_one_Si": 8, "O_O_bonds": 0}, "structure_from_the_learned_potentials": {"cell_angstrom": [10.5, 10.5, 30.0], "elements": "O O O Si O O O Si Si Si O O O O Si O O O O O O O O O O Si Si O O O Si Si O Si O O Si O O O Si Si Si O Si O O Si O O O O O O O O Si O Si O O Si Si O Si O Si Si O Si O O O Hf O O Hf O O Hf O O O Hf O O Hf Hf Hf O O Hf Hf O O O Hf Hf O O O O O O O Hf O Hf Hf Hf O O O O O O O Hf O O Hf O O Hf O Hf O O O Hf Hf O Hf O O O O O O O O Hf Hf O O Pr O O O O Ge Ge Ge O Pr O Ge O O O O Ge O O O O Ge", "tags": "10011101101011011000001010011010111000100000101001110010001011000011011122122111111212222111221121222212211112121222111122112111111121211222212111111111111111111111111", "positions_angstrom": [[7.667, 0.23, 12.489], [8.244, 7.063, 5.491], [1.873, 1.411, 7.31], [2.245, 4.982, 11.499], [7.05, 5.294, 12.124], [2.364, 6.262, 10.51], [1.326, 9.439, 7.58], [6.132, 5.425, 10.802], [9.848, 2.653, 9.938], [7.905, 9.722, 8.787], [7.334, 10.156, 16.006], [9.821, 8.393, 6.77], [8.724, 8.393, 11.836], [1.783, 2.626, 13.383], [4.308, 3.884, 6.7], [1.781, 0.368, 12.191], [5.357, 3.982, 10.574], [9.495, 9.501, 9.116], [7.973, 9.884, 5.576], [5.726, 4.216, 5.976], [7.394, 2.097, 5.844], [3.8, 10.243, 7.805], [7.458, 2.774, 12.824], [7.485, 3.846, 7.893], [7.196, 5.746, 9.601], [7.238, 3.66, 6.28], [0.405, 1.994, 7.06], [2.772, 3.787, 10.541], [8.885, 4.67, 13.87], [1.698, 5.361, 8.047], [4.782, 7.76, 12.306], [2.68, 9.256, 8.427], [0.696, 4.981, 12.051], [2.161, 9.455, 11.493], [8.637, 1.839, 10.654], [7.784, 0.582, 7.906], [1.443, 4.853, 6.516], [3.001, 4.612, 6.005], [6.335, 4.486, 14.524], [8.394, 4.509, 5.502], [8.338, 4.94, 8.751], [3.43, 1.327, 7.7], [1.965, 6.646, 8.986], [0.536, 7.417, 9.043], [7.401, 9.339, 11.717], [4.382, 4.26, 8.304], [9.375, 4.208, 9.777], [0.031, 8.687, 8.172], [7.431, 8.528, 7.748], [2.305, 9.731, 9.917], [3.546, 8.772, 11.933], [6.132, 8.653, 12.393], [0.649, 3.451, 6.423], [0.347, 5.81, 5.713], [7.078, 9.654, 10.151], [4.195, 2.248, 6.613], [9.213, 5.822, 6.028], [9.158, 5.789, 7.655], [7.419, 4.309, 13.321], [9.852, 1.128, 6.18], [0.648, 2.386, 10.875], [0.916, 1.723, 12.349], [8.248, 0.815, 6.352], [3.086, 7.684, 8.367], [8.273, 8.459, 6.333], [10.147, 2.132, 8.455], [10.084, 8.479, 12.724], [4.098, 3.44, 9.671], [3.798, 1.894, 9.172], [8.43, 1.616, 12.26], [0.9, 8.476, 11.785], [5.091, 6.642, 11.109], [9.27, 1.024, 22.233], [5.346, 9.861, 22.934], [0.062, 8.805, 18.236], [4.072, 2.718, 24.131], [5.545, 6.182, 22.621], [9.151, 9.848, 20.436], [9.581, 7.804, 21.752], [5.739, 3.531, 18.626], [5.045, 10.409, 17.913], [1.736, 6.532, 20.796], [9.287, 4.608, 17.347], [2.966, 7.744, 23.877], [4.466, 8.512, 16.408], [1.178, 4.394, 22.438], [5.439, 2.648, 22.591], [7.899, 0.982, 23.769], [0.508, 6.391, 22.421], [1.891, 0.575, 18.579], [3.225, 4.176, 15.539], [10.316, 0.216, 18.972], [2.725, 4.397, 23.74], [3.526, 9.699, 24.326], [9.213, 3.918, 21.818], [7.22, 6.915, 21.561], [0.107, 2.593, 22.698], [2.561, 0.721, 20.512], [6.145, 8.13, 23.422], [6.994, 5.969, 24.118], [3.932, 4.302, 22.095], [6.46, 4.367, 22.214], [1.12, 6.265, 17.174], [8.86, 9.503, 23.731], [1.271, 8.339, 22.968], [2.635, 4.518, 20.333], [7.49, 4.388, 19.334], [3.048, 10.026, 17.147], [9.417, 3.94, 19.73], [8.12, 7.603, 23.292], [4.64, 2.445, 14.011], [9.268, 2.652, 24.25], [9.465, 0.716, 17.152], [1.594, 2.727, 24.303], [1.696, 6.153, 24.182], [1.25, 0.736, 22.762], [1.109, 9.913, 20.591], [7.94, 8.239, 20.116], [5.98, 5.102, 17.39], [4.332, 5.848, 20.208], [10.357, 9.832, 22.169], [3.999, 7.772, 22.219], [6.192, 9.217, 20.956], [6.302, 8.841, 17.114], [6.283, 0.039, 24.509], [5.951, 0.365, 19.654], [4.06, 9.989, 20.135], [2.043, 2.624, 20.843], [5.302, 2.289, 20.29], [4.391, 7.802, 19.958], [0.895, 7.13, 18.96], [4.999, 2.762, 16.808], [8.032, 4.295, 23.616], [1.241, 3.251, 17.125], [6.563, 0.92, 22.204], [1.847, 8.968, 15.974], [9.057, 6.758, 19.189], [6.793, 2.734, 24.099], [9.424, 6.028, 23.628], [3.949, 0.922, 22.255], [4.15, 6.01, 24.14], [7.699, 5.921, 17.781], [2.825, 1.118, 23.902], [3.504, 3.716, 18.558], [2.961, 1.316, 16.299], [3.11, 6.953, 15.473], [9.872, 2.09, 19.638], [0.695, 4.85, 19.452], [3.174, 4.896, 12.856], [9.904, 1.654, 12.96], [7.769, 1.129, 16.863], [10.388, 5.408, 13.537], [0.42, 4.704, 16.688], [7.422, 9.722, 18.68], [9.828, 8.983, 15.913], [7.807, 7.506, 16.564], [5.812, 2.977, 15.259], [7.408, 2.32, 15.613], [2.82, 7.953, 18.718], [0.793, 5.001, 14.962], [4.422, 7.152, 13.731], [3.207, 3.464, 13.908], [10.208, 7.136, 13.698], [6.184, 7.503, 18.842], [6.998, 1.824, 18.325], [10.025, 9.62, 13.82], [3.02, 2.963, 16.923]]}, "structure_after_r2SCAN": {"cell_angstrom": [10.5, 10.5, 30.0], "elements": "O O O Si O O O Si Si Si O O O O Si O O O O O O O O O O Si Si O O O Si Si O Si O O Si O O O Si Si Si O Si O O Si O O O O O O O O Si O Si O O Si Si O Si O Si Si O Si O O O Hf O O Hf O O Hf O O O Hf O O Hf Hf Hf O O Hf Hf O O O Hf Hf O O O O O O O Hf O Hf Hf Hf O O O O O O O Hf O O Hf O O Hf O Hf O O O Hf Hf O Hf O O O O O O O O Hf Hf O O Pr O O O O Ge Ge Ge O Pr O Ge O O O O Ge O O O O Ge", "tags": "10011101101011011000001010011010111000100000101001110010001011000011011122122111111212222111221121222212211112121222111122112111111121211222212111111111111111111111111", "positions_angstrom": [[7.691, 0.204, 12.492], [8.244, 7.063, 5.491], [1.873, 1.411, 7.31], [2.288, 4.969, 11.494], [7.028, 5.295, 12.154], [2.392, 6.249, 10.501], [1.326, 9.439, 7.58], [6.148, 5.418, 10.8], [9.86, 2.647, 9.936], [7.905, 9.722, 8.787], [7.458, 9.862, 15.94], [9.821, 8.393, 6.77], [8.834, 8.417, 11.808], [1.806, 2.591, 13.37], [4.308, 3.884, 6.7], [1.82, 0.358, 12.172], [5.387, 3.97, 10.566], [9.495, 9.501, 9.116], [7.973, 9.884, 5.576], [5.726, 4.216, 5.976], [7.394, 2.097, 5.844], [3.8, 10.243, 7.805], [7.49, 2.757, 12.756], [7.485, 3.846, 7.893], [7.223, 5.75, 9.617], [7.238, 3.66, 6.28], [0.405, 1.994, 7.06], [2.804, 3.772, 10.541], [8.933, 4.625, 13.833], [1.698, 5.361, 8.047], [4.832, 7.766, 12.244], [2.68, 9.256, 8.427], [0.741, 4.979, 12.041], [2.229, 9.452, 11.485], [8.671, 1.787, 10.631], [7.784, 0.582, 7.906], [1.443, 4.853, 6.516], [3.001, 4.612, 6.005], [6.421, 4.341, 14.553], [8.394, 4.509, 5.502], [8.338, 4.94, 8.751], [3.43, 1.327, 7.7], [1.965, 6.646, 8.986], [0.536, 7.417, 9.043], [7.469, 9.305, 11.72], [4.382, 4.26, 8.304], [9.367, 4.198, 9.783], [0.031, 8.687, 8.172], [7.431, 8.528, 7.748], [2.267, 9.729, 9.905], [3.684, 8.858, 11.824], [6.241, 8.558, 12.41], [0.649, 3.451, 6.423], [0.347, 5.81, 5.713], [7.101, 9.632, 10.164], [4.195, 2.248, 6.613], [9.213, 5.822, 6.028], [9.158, 5.789, 7.655], [7.457, 4.274, 13.3], [9.852, 1.128, 6.18], [0.666, 2.39, 10.87], [0.937, 1.698, 12.329], [8.248, 0.815, 6.352], [3.086, 7.684, 8.367], [8.273, 8.459, 6.333], [10.147, 2.132, 8.455], [10.168, 8.466, 12.743], [4.124, 3.431, 9.668], [3.798, 1.894, 9.172], [8.46, 1.58, 12.236], [1.033, 8.419, 11.869], [5.115, 6.645, 11.048], [9.454, 0.794, 22.182], [5.53, 9.63, 22.882], [0.203, 8.564, 18.173], [4.256, 2.488, 24.08], [5.729, 5.951, 22.57], [9.315, 9.625, 20.38], [9.757, 7.583, 21.706], [5.887, 3.251, 18.532], [5.179, 10.074, 17.906], [1.892, 6.319, 20.743], [9.461, 4.399, 17.31], [3.15, 7.513, 23.826], [4.597, 8.183, 16.401], [1.362, 4.164, 22.387], [5.623, 2.418, 22.54], [8.083, 0.751, 23.718], [0.692, 6.16, 22.37], [2.06, 0.313, 18.534], [3.308, 3.985, 15.505], [10.47, -0.027, 18.901], [2.909, 4.167, 23.689], [3.71, 9.468, 24.275], [9.393, 3.68, 21.762], [7.398, 6.678, 21.511], [0.291, 2.362, 22.646], [2.73, 0.471, 20.458], [6.329, 7.899, 23.371], [7.178, 5.738, 24.067], [4.116, 4.071, 22.044], [6.644, 4.136, 22.163], [1.367, 5.982, 17.203], [9.044, 9.272, 23.68], [1.455, 8.108, 22.917], [2.786, 4.255, 20.278], [7.648, 4.084, 19.267], [3.178, 9.7, 17.107], [9.58, 3.692, 19.673], [8.304, 7.372, 23.241], [4.721, 2.338, 13.87], [9.452, 2.421, 24.199], [9.584, 0.448, 17.074], [1.778, 2.497, 24.252], [1.88, 5.922, 24.131], [1.434, 0.505, 22.711], [1.265, 9.677, 20.535], [8.121, 8.006, 20.073], [6.122, 4.86, 17.367], [4.442, 5.613, 20.109], [10.541, 9.601, 22.118], [4.183, 7.541, 22.168], [6.401, 8.991, 20.916], [6.441, 8.557, 17.073], [6.467, -0.192, 24.457], [6.127, 0.108, 19.603], [4.242, 9.738, 20.154], [2.226, 2.371, 20.831], [5.485, 2.031, 20.217], [4.533, 7.565, 19.895], [1.04, 6.9, 18.929], [5.126, 2.541, 16.693], [8.216, 4.064, 23.565], [1.37, 2.987, 16.995], [6.747, 0.689, 22.153], [1.955, 8.66, 15.943], [9.24, 6.501, 19.163], [6.977, 2.503, 24.048], [9.608, 5.797, 23.577], [4.133, 0.691, 22.204], [4.334, 5.779, 24.089], [7.832, 5.673, 17.774], [3.009, 0.887, 23.85], [3.633, 3.407, 18.503], [3.128, 1.02, 16.272], [3.181, 6.69, 15.416], [10.062, 1.852, 19.583], [0.87, 4.587, 19.428], [3.214, 4.841, 12.857], [9.928, 1.628, 12.942], [7.899, 0.872, 16.724], [10.435, 5.374, 13.528], [0.589, 4.484, 16.644], [7.589, 9.455, 18.616], [9.903, 8.727, 15.886], [7.98, 7.237, 16.535], [5.92, 2.759, 15.139], [7.494, 2.021, 15.443], [2.956, 7.794, 18.682], [0.872, 4.981, 14.941], [4.368, 7.136, 13.617], [3.282, 3.36, 13.843], [10.21, 7.098, 13.707], [6.367, 7.234, 18.812], [7.12, 1.545, 18.187], [10.103, 9.594, 13.844], [3.156, 2.687, 16.847]]}, "notes_on_the_results": {"known_limit": "Where our DFT code holds a lanthanide's 4f shell in the core, it uses pslibrary's PAW files with an added f projector. That projector was set by agreement with VASP, so a repeat in VASP isn't wholly independent. "}, "run_times": ["melt and quench of 2 cells with the learned potential PET-MAD, 64 runs (167 atoms): 2,354 to 7,652 s each on 4 vCPUs (AMD EPYC, Intel Xeon).", "r²SCAN relaxation in our DFT code, 128 runs (167 atoms): 115 to 1,089 s each on 16 vCPUs (AMD EPYC, Intel Xeon).", "HSE06 single point in our DFT code, 4 runs (167 atoms): 449 to 905 s each on 16 vCPUs (AMD EPYC, Intel Xeon)."]}